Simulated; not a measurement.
{"formula": "Tl2TeSe4", "space_group": "C2/m", "property": "band gap", "method": {"name": "HSE06, without phonons or spin–orbit coupling, but for the values that name the coupling", "program": "dft", "known_error": "In our tests on 27 semiconductors to which it gave under 1 eV, HSE06 missed the measured gap by 0.2 eV on average."}, "notes": ["HSE06's band edges were sought on its k-mesh, at points where the ground state's bands lie at or near their edges, and where its own levels pointed to a narrower gap. So a place that symmetry doesn't fix is usually taken from those bands, and is only rough.", "The change that spin–orbit coupling makes to the gap is from HSE06 made self-consistent with it.", "Coordinates of k are in the reciprocal axes of the conventional cell."], "caution": "The crystal's structure or ground state is in some doubt; see the notes after the results.", "values": {"band_gap_eV": 0.8, "gap_type": "indirect", "valence_top_at": "near k = (0.11, 0.12, −0.28)", "conduction_bottom_at": "near k = (0, 0.49, 0.5)", "least_direct_gap_eV": 0.95, "least_direct_gap_at": "near k = (0.46, 0, 0.28)", "band_gap_with_spin_orbit_eV": 0.76, "least_direct_gap_with_spin_orbit_eV": 0.9}, "structure": {"cell": {"a": 10.645, "b": 8.373, "c": 5.107, "beta": 116.37}, "sites": [["Tl", "4i", 0.3211, 0, 0.6681], ["Te", "2a", 0, 0, 0], ["Se", "8j", 0.0924, 0.2417, 0.7423]], "relaxed_in": "r²SCAN+rVV10", "starting_structure": "a calculated one, made by putting other elements into a structure from the Materials Project or the Crystallography Open Database and relaxing it with the learned potential PET-OMat"}, "ground_state": {"method": "r²SCAN+rVV10", "program": "dft", "energy_above_hull_meV_per_atom": 13, "band_gap_eV": 0.45, "band_gap_with_spin_orbit_eV": 0.43, "magnetic_order": "none"}, "notes_on_the_results": {"notes": ["The coupling changes the ground state's gap by at most a third, and on average narrows its direct gaps by under a third of the least one, so the bands are taken not to be inverted by it.", "The remaining notes are on the crystal's structure and ground state.", "Learned potentials relaxed some other structures of this formula and put them higher, and DFT didn't calculate them, so one may still be lower."]}, "run_times": {"this_property": ["HSE06 single point with band energies, 2 runs (7 atoms): 15 s (45 k-points, bands at 12 k-points) and 25 s (90 k-points, bands at 11 k-points) on 16 vCPUs.", "HSE06+SOC single point with band energies (7 atoms, 45 k-points, bands at 4 k-points): 3.6 min on 16 vCPUs (Intel Xeon).", "Together these used 68 vCPU-minutes."]}}